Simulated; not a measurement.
{"formula": "Rb2TlAsF6", "space_group": "R3", "property": "effective masses", "method": {"name": "r²SCAN without spin–orbit coupling or phonons, as the bare bands' conductivity masses, averaged over each edge's carriers at 300 K", "program": "The DFT code and BoltzTraP2 26.3.1", "known_error": "Without spin–orbit coupling, masses in compounds of Tl, Pb, Bi, Po or At can be far off, and in our tests on two lead chalcogenides were about four times the measured ones or more."}, "notes": ["A carrier's mass is the harmonic mean over directions.", "The distance to the next band is the least at one k-point, among the states within 0.1 eV of the edge.", "Spin–orbit coupling on its heavy atoms can change the masses markedly.", "Coordinates of k are in the reciprocal axes of the conventional cell.", "The remaining notes are on the crystal's structure and ground state.", "Without spin–orbit coupling, the gap in r²SCAN of a halide of Tl or Pb is typically about 10% too narrow.", "With spin–orbit coupling a gap in r²SCAN is usually too narrow, so it needn't be nearer the real one than the gap without."], "values": {"electron_mass_mₑ": 0.89, "electron_masses_by_direction_mₑ": {"in the ab plane": 0.86, "along c": 0.98}, "electron_density_of_states_mass_mₑ": 1.9, "effective_density_of_conduction_states_at_300_K_per_cm3": 6.4e+19, "conduction_bottom_at": "zone-boundary point k = (0, 0.5, 1)", "distance_to_the_next_conduction_band_eV": 0.32, "hole_mass_mₑ": 1.4, "hole_masses_by_direction_mₑ": {"in the ab plane": 1.3, "along c": 2.0}, "hole_density_of_states_mass_mₑ": 1.4, "effective_density_of_valence_states_at_300_K_per_cm3": 4.3e+19, "valence_top_at": "Γ", "distance_to_the_next_valence_band_eV": 1.54}, "structure": {"cell": {"a": 6.772, "c": 14.969}, "sites": [["Rb", "3a", 0, 0, 0], ["Rb", "3a", 0, 0, 0.4942], ["Tl", "3a", 0, 0, 0.2506], ["As", "3a", 0, 0, 0.7452], ["F", "9b", 0.023, 0.4149, 0.0194], ["F", "9b", 0.0438, 0.8116, 0.8193]], "relaxed_in": "r²SCAN", "starting_structure": "a calculated one from the Open Quantum Materials Database"}, "ground_state": {"method": "r²SCAN", "program": "dft", "energy_above_hull_meV_per_atom": 59, "magnetic_order": "none"}, "run_times": {"this_property": ["r²SCAN single point with band energies (10 atoms, 4×4×4 k-mesh, bands at 60 k-points): 24 s on 4 vCPUs (Intel Xeon).", "r²SCAN single point with band energies, 4 runs (10 atoms, 4×4×4 k-mesh): from 6 s (bands at 285 k-points) to 32 s (bands at 320 k-points) on 16 vCPUs, summing to 68 s.", "BoltzTraP2, band interpolation and Boltzmann transport (10 atoms, 3 bands, 566 irreducible k-points): 5 s on 4 vCPUs (AMD EPYC).", "Together these used 20 vCPU-minutes."]}}